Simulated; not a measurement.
{"formula": "RbNpIrO6", "space_group": "Imma", "property": "a calculation that gave no result", "of": {"calculation": "a fit to the energies of spin orders", "settings": {"transition": "Néel"}}, "method": {"name": "a fit to the energies of spin orders, for the crystal as relaxed in r²SCAN", "program": "The DFT code for the ground state"}, "notes": ["The remaining notes are on the crystal's structure and ground state.", "A partly filled 5f shell has several states in r²SCAN, and a calculation can end in one that is up to 0.1 eV per atom above the lowest, with another gap and another ranking of the magnetic orders.", "The ground state's moments on neptunium are the spins alone, without the orbital moments that spin–orbit coupling brings. The real moments on neptunium, and their order, may be quite different, or they may vanish.", "r²SCAN puts the filled 5f levels of neptunium too high and the empty ones too low, so the real gap may be much wider than r²SCAN's, as it was by 1.5 to 2 eV in our tests of three dioxides.", "The magnetic orders were compared without spin–orbit coupling, which is strong on Ir, and can change which is lowest.", "r²SCAN can choose the wrong magnetic order, or give one to a crystal that really has none."], "structure": {"cell": {"a": 7.16, "b": 7.767, "c": 10.546}, "sites": [["Rb", "4e", 0, 0.25, 0.6168], ["Np", "4a", 0, 0, 0], ["Ir", "4c", 0.25, 0.25, 0.25], ["O", "4e", 0, 0.25, 0.2964], ["O", "4e", 0, 0.25, 0.9232], ["O", "16j", 0.2059, 0.0689, 0.1236]], "relaxed_in": "r²SCAN", "starting_structure": "a calculated one from the Alexandria database"}, "ground_state": {"method": "r²SCAN", "program": "dft", "energy_above_hull_meV_per_atom": 58, "magnetic_order": "antiferromagnetic"}, "notes_on_the_results": {"notes": ["The calculation in r²SCAN gave no ordering temperature. The couplings were to be fitted to the energies of collinear orders. 14 runs were made, in cells of up to 36 atoms, of which 7 are left out, for moments that changed their sizes or directions. The k-meshes have 32 to 64 points. That leaves too few to fix the couplings, so there are no values. Spins that turn over or change size with their order don't follow a Heisenberg model."]}, "run_times": {"this_calculation": ["r²SCAN single point, 12 runs (spin-polarised): from 28 s (18 atoms, 4×4×4 k-mesh) to 1.8 min (36 atoms, 36 k-points) on 16 vCPUs (Intel Xeon), summing to 14 min.", "r²SCAN single point, 2 runs (18 atoms, 4×4×4 k-mesh, spin-polarised): 2.2 to 2.8 min each on 4 vCPUs (Intel Xeon).", "Together these used 4.2 vCPU-hours."]}}